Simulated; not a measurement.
{"formula": "GeAs2Te4", "space_group": "R-3m", "property": "relaxed structure and formation energy", "method": {"name": "r²SCAN+rVV10", "program": "dft", "known_error": "On layered crystals in our tests, it missed measured formation enthalpies by 0.08 eV per atom and volumes by 1.9% on average. Its competing phases and elements may have used one too. Put on one zero, their energies agreed within 0.13 meV per atom in nine of ten, but about one magnetic run in fifty ended in another state."}, "notes": ["A learned potential took the relaxation's first steps, and DFT finished it. No distortion of lower symmetry was looked for, except any that an order of spins or orbitals brings, so the crystal may be unstable against one.", "The values with spin–orbit coupling rest on a further run, with no atom moved. All the others leave it out.", "The hull is built from a list of measured and predicted phases of these elements, in the same method. Most of those were relaxed by a learned potential and then loosely by DFT, which in a few left the potential's cell as it was.", "A label such as Te1 counts that element's sites, in the structure's order.", "The formation energy is relative to diamond Ge, grey As and trigonal Te.", "Our list of phases has no other structure of this formula, so none was compared.", "Its two gaps alone don't show whether spin–orbit coupling has inverted the bands.", "With spin–orbit coupling a gap in r²SCAN+rVV10 is usually too narrow, unless the bands are inverted, so it needn't be nearer the real one than the gap without."], "caution": "Some of these results are doubtful; see the notes after them.", "structure": {"cell": {"a": 4.094, "c": 39.769}, "sites": [["Ge", "3a", 0, 0, 0], ["As", "6c", 0, 0, 0.4237], ["Te", "6c", 0, 0, 0.1295], ["Te", "6c", 0, 0, 0.2896]], "relaxed_in": "r²SCAN+rVV10", "before_relaxation": {"source": "a calculated one from the Materials Project", "space_group": "R-3m", "cell": {"a": 4.105, "c": 41.041}, "sites": [["Ge", "3a", 0, 0, 0], ["As", "6c", 0, 0, 0.4214], ["Te", "6c", 0, 0, 0.1259], ["Te", "6c", 0, 0, 0.2907]]}}, "values": {"formation_energy_eV_per_atom": -0.003, "energy_above_hull_meV_per_atom": 22, "cohesive_energy_eV_per_atom": 2.89, "band_gap_eV": 0.25, "gap_is_direct": false, "least_direct_gap_eV": 0.48, "density_g_per_cm3": 6.32, "volume_Å3_per_atom": 27.49, "magnetic_order": "none", "formation_energy_with_spin_orbit_eV_per_atom": 0.002, "band_gap_with_spin_orbit_eV": 0.1, "least_direct_gap_with_spin_orbit_eV": 0.24, "dimensions_of_bonding": 2, "is_polar": false, "nearest_neighbours_Å": {"As–Te": 2.83, "Ge–Te": 2.93}, "neighbours": {"Ge": "6 Te at 2.93 Å [GeTe₆ octahedron]", "As": "6 Te (3 at 2.83 and 3 at 3.00 Å)", "Te1": "3 As at 2.83 Å", "Te2": "3 Ge at 2.93 Å and 3 As at 3.00 Å"}, "lowest_mixture_of_other_formulas": [{"formula": "Te", "share_of_atoms": 0.571}, {"formula": "GeAs2", "space_group": "Pbam", "share_of_atoms": 0.429, "formation_energy_eV_per_atom": -0.059, "structure_is_from": "the Materials Project"}], "energy_above_that_mixture_meV_per_atom": 22}, "measured": ["Measured: density 6.26 g/cm³ (trigonal, X-ray density)."], "notes_on_the_results": {"notes": ["With a gap as narrow as this crystal's, r²SCAN+rVV10 can put the wrong valley lowest, as it does in Ge.", "Through its 3 As, each Te shares edges with 3 Te, and corners with 9 Te (Te–As–Te 86 to 175°). That count leaves out Ge.", "The strongest bonds, judged by their lengths, form layers, and the shortest contact between those is Te–Te at 3.78 Å.", "No moments survive from a start with parallel spins.", "The band gap is indirect, from a point near k = (0.16, 0, 0.8) to a point near k = (0, 0.06, 0.33). At their nearest, the two edges' k-points lie 0.24 Å⁻¹ apart. The least direct gap lies at a point near k = (0.15, 0, 0.84). Here k is in the reciprocal axes of the conventional cell.", "In r²SCAN+rVV10, a gap as narrow as this crystal's is often half the real one, or less."]}, "run_times": {"relaxation_and_ground_state": ["r²SCAN+rVV10 single point, 2 runs (7 atoms): 6 s (64 k-points, spin-polarised) and 14 s (100 k-points) on 4 vCPUs (Intel Xeon).", "r²SCAN+rVV10 relaxation, 2 runs (7 atoms): 17 s (256 k-points, 6 steps) and 21 s (98 k-points, 7 steps) on 4 vCPUs (Intel Xeon).", "r²SCAN+rVV10 single point with band energies, 5 runs (7 atoms, 128 k-points): from 6 s (bands at 38 k-points) to 40 s (bands at 90 k-points) on 4 vCPUs, summing to 96 s.", "r²SCAN+rVV10+SOC single point with band energies, 2 runs (7 atoms, 100 k-points): 5 s (bands at 11 k-points) and 7 s (with a search for the band edges over many further k-points) on 16 vCPUs (AMD EPYC).", "Together these used 13 vCPU-minutes."]}}